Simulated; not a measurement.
{"property": "how strain changes a hop's barrier", "host": "bcc Nb", "formula": "Nb", "defect": "an interstitial He", "symbol": "He_i", "method": "Plane-wave PAW DFT, in a supercell of 128 sites with 4×4×4 k-points, Methfessel–Paxton smearing of 0.2 eV and the defect's own symmetry, at 0 K and without vibrations, dispersion or spin–orbit coupling. The starts are the lowest form and the highest saddle of the lowest path for long-range travel that a search with elastic bands had found in r²SCAN, without strain and with an older build. PBEsol relaxed the atoms to 0.005 eV/Å without strain, and to 0.01 at each strain of the series. The saddle, to twice those forces, came from a minimum-mode search on 2×2×2 k-points that tested its curvature and order once but not its ends, and was mostly followed by relaxations across that mode and our own Newton steps along it. r²SCAN and RPBE each moved the atoms again, without strain. Each method has its own lattice and elastic constants, and its cutoff's middle is 390 eV in PBEsol, 450 eV in r²SCAN and 390 eV in RPBE. Each relaxed cell was searched for lower electronic states of that symmetry. A strained one starts from the unstrained structure and magnetic order, so another form may come lower under strain. Dipoles come from the stress less the perfect supercell's, averaged over the defect's own symmetry.", "known_error": "This kind missed its check against measurements. The main methods missed five measured migration volumes, all small and four of them in metals, by 93% of their mean size on average, and one in its sign. PBEsol came within 15% on average of ten activation volumes of diffusion in Cu, Ag, Au and Al, but those are mostly the vacancy's formation. Five interstitials' anisotropies at rest in bcc metals came within 4% on average, though four were measured only as one range. No compound or saddle's anisotropy was checked. The k-mesh suits the barrier and the migration volume, in which its error mostly cancels, but is coarse for each state's own relaxation volume and dipole. ", "definitions": "Strain and stress are positive in tension. The conventional cell's a lies along x and its b in the plane of x and y, and tensors are listed as xx, yy, zz, yz, xz and xy. The elastic dipole is minus the formation energy's slope in the strain, with the atoms' chemical potentials fixed. The relaxation volume is that energy's slope in the pressure, where 1 Å³ is 6.24 meV/GPa. It's the crystal's change of volume at a fixed number of sites. An atom's listed neighbours are only its nearest, and may leave out bonds that are over about a tenth longer. The barrier is the saddle's energy over the lowest form's, which needn't lie beside it, and leaves out the defect's formation. The migration dipole is the saddle's less the mean over the lowest form's orientations, and a positive migration volume means that pressure raises the barrier. Under biaxial strain the crystal is a film on the named plane with a free face, and under uniaxial stress a bar along the named direction with free sides, both by linear elasticity. Slopes are for the printed orientation under each equivalent plane or direction. The series takes at each sign the one that lowers the energy most, as if the defect could turn, and does so for the form and the saddle separately, so it gives the easiest copy of this hop, which needn't be enough for long-range travel. The barrier's slopes hold only while a strain splits the lowest form's orientations by less than kT.", "notes": ["PBEsol's C44 for niobium is about half the measured one.", "The test that the saddle is of first order didn't settle."], "host_crystal": {"space_group": "Im-3m", "a_b_c_Å": {"PBEsol": [3.271, 3.271, 3.271], "r²SCAN": [3.303, 3.303, 3.303], "RPBE": [3.329, 3.329, 3.329]}, "volume_per_atom_Å3": {"PBEsol": 17.51, "r²SCAN": 18.02, "RPBE": 18.45}, "bulk_modulus_GPa": {"PBEsol": 182, "r²SCAN": 175, "RPBE": 163}, "elastic_constants_in_PBEsol_GPa": {"C11": 265, "C12": 141, "C44": 15}}, "lowest_form": {"structure_in_PBEsol": {"point_group_within_0.04_Å": "-42m", "in_words": "One He lies between the sites, with 4 Nb at 1.99 Å.", "nearest_atoms_Å": ["He 0.00 0.00 0.00", "Nb 1.77 0.00 0.91", "Nb -1.77 0.00 0.91", "Nb 0.00 1.77 -0.91", "Nb 0.00 -1.77 -0.91"]}, "Bader_charges_and_volumes_in_PBEsol": "He -0.23 e and 3.9 Å³", "elastic_dipole_eV": {"PBEsol": [6.7, 6.7, 7.9, 0.0, 0.0, 0.0], "r²SCAN": [6.8, 6.8, 8.6, 0.0, 0.0, 0.0], "RPBE": [6.9, 6.9, 8.5, 0.0, 0.0, 0.0]}, "relaxation_volume_Å3": {"PBEsol": 6.2, "r²SCAN": 6.8, "RPBE": 7.3}}, "saddle": {"structure_in_PBEsol": {"point_group_within_0.04_Å": "mm2", "in_words": "One He lies between the sites, with 3 Nb at 1.91 to 1.94 Å.", "nearest_atoms_Å": ["He 0.00 0.00 0.00", "Nb 1.34 0.00 1.35", "Nb -0.51 -1.80 -0.50", "Nb -0.51 1.80 -0.50"]}, "Bader_charges_and_volumes_in_PBEsol": "He -0.23 e and 3.9 Å³", "elastic_dipole_eV": {"PBEsol": [7.4, 7.6, 7.4, 0.0, 0.2, 0.0], "r²SCAN": [7.8, 7.8, 7.8, 0.0, 0.0, 0.0], "RPBE": [7.9, 7.7, 7.9, 0.0, 0.2, 0.0]}, "relaxation_volume_Å3": {"PBEsol": 6.6, "r²SCAN": 7.1, "RPBE": 7.7}}, "hop": {"largest_moves_between_its_ends": "He by (0.8, 0.0, -0.8) Å", "barrier_eV": {"PBEsol": 0.1, "r²SCAN": 0.09, "RPBE": 0.08}, "migration_dipole_eV": {"PBEsol": [0.4, 0.5, 0.4, 0.0, 0.2, 0.0], "r²SCAN": [0.4, 0.4, 0.4, 0.0, 0.0, 0.0], "RPBE": [0.5, 0.2, 0.5, 0.0, 0.2, 0.0]}, "migration_volume_Å3": {"PBEsol": 0.4, "r²SCAN": 0.3, "RPBE": 0.4}, "slopes_of_the_barrier": {"meV_per_%_of_biaxial_strain": {"(1 1 0), (1 -1 0), (0 1 -1), (0 1 1)": {"PBEsol": -1, "r²SCAN": -2, "RPBE": -3}, "(1 0 -1)": {"PBEsol": -9, "r²SCAN": -1, "RPBE": -6}, "(1 0 1)": {"PBEsol": 2, "r²SCAN": -3, "RPBE": 6}}, "meV_per_%_of_strain_under_uniaxial_stress": {"[1 0 0], [0 0 1]": {"PBEsol": -1, "r²SCAN": -1, "RPBE": -2}, "[0 1 0]": {"PBEsol": -3, "r²SCAN": -1, "RPBE": 1}}}, "classical_rates_with_an_assumed_prefactor_of_1e13_per_s": {"at_400_°C": "A method's barrier is under 3 kT, so such a rate doesn't apply."}}, "agreement_of_the_methods": "Each of the defect's volumes and slopes has 3 methods. Of the 3 that aren't close to zero, they agree on every sign, and their range is a median 15% of the largest size.", "series_in_PBEsol": {"hydrostatic_pressure": {"volume_change_%": [-1.5, 0.0, 1.5], "pressure_GPa": [2.82, 0.0, -2.65], "lowest_form": {"mean_distance_from_He_to_its_4_nearest_Nb_Å": [1.978, 1.993, 2.008]}, "saddle": {"mean_distance_from_He_to_its_3_nearest_Nb_Å": [1.913, 1.926, 1.939]}, "barrier_eV": [0.102, 0.096, 0.09]}, "biaxial_strain_on_(1 1 0)_unless_another_is_named": {"strain_%": [-2.0, -1.0, 0.0, 1.0, 2.0], "stress_GPa": [-2.98, -1.47, 0.0, 1.09, 1.8], "volume_change_per_unit_strain": 0.49, "lowest_form": {"plane": ["(1 0 -1)", "(1 0 -1)", null, "(1 1 0)", "(1 1 0)"], "mean_distance_from_He_to_its_4_nearest_Nb_Å": [1.981, 1.988, 1.993, 1.997, 2.0]}, "saddle": {"plane": ["(1 0 1)", "(1 0 1)", null, "(1 0 -1)", "(1 0 -1)"], "mean_distance_from_He_to_its_3_nearest_Nb_Å": [1.914, 1.92, 1.926, 1.938, 1.947]}, "barrier_eV": [0.096, 0.098, 0.096, 0.105, 0.113]}, "uniaxial_stress_along_[1 0 0]_unless_another_is_named": {"strain_%": [-1.0, 0.0, 1.0], "stress_GPa": [-1.64, 0.0, 1.69], "volume_change_per_unit_strain": 0.3, "lowest_form": {"direction": ["[1 0 0]", null, "[0 0 1]"], "mean_distance_from_He_to_its_4_nearest_Nb_Å": [1.99, 1.993, 1.995]}, "saddle": {"direction": ["[1 0 0]", null, "[0 1 0]"], "mean_distance_from_He_to_its_3_nearest_Nb_Å": [1.926, 1.926, 1.934]}, "barrier_eV": [0.102, 0.096, 0.105]}}, "run_times": ["PBEsol relaxation and search for lower states of the perfect supercell, in the DFT code (128 atoms): 72 s on 32 vCPUs (AMD EPYC).", "PBEsol relaxation and search for lower states, in the DFT code (129 atoms): 301 s on 32 vCPUs (Intel Xeon).", "PBEsol relaxations and searches for lower states under strain of the perfect supercell, in the DFT code, 7 runs (128 atoms): 153 to 947 s each on 32 vCPUs (AMD EPYC, Intel Xeon).", "PBEsol relaxations and searches for lower states under strain, in the DFT code, 3 runs (129 atoms): 576 to 2,576 s each on 32 vCPUs (Intel Xeon).", "PBEsol saddle search, in the DFT code (129 atoms): 1,734 s on 32 vCPUs (AMD EPYC).", "PBEsol saddle search and search for lower states, in the DFT code (129 atoms): 2,499 s on 32 vCPUs (Intel Xeon).", "PBEsol saddle searches and searches for lower states under strain, in the DFT code, in which at least one calculation stopped for want of memory, 3 runs (129 atoms): 822 to 1,171 s each on 32 vCPUs (Intel Xeon).", "PBEsol saddle searches and searches for lower states under strain, in the DFT code, 3 runs (129 atoms): 2,329 to 3,666 s each on 32 vCPUs (AMD EPYC, Intel Xeon).", "r²SCAN relaxation and search for lower states of the perfect supercell, in the DFT code (128 atoms): 108 s on 32 vCPUs (Intel Xeon).", "r²SCAN relaxation and search for lower states, in the DFT code (129 atoms): 751 s on 32 vCPUs (AMD EPYC 9755).", "r²SCAN saddle search and search for lower states, in the DFT code (129 atoms): 1,134 s on 32 vCPUs (AMD EPYC 9755).", "RPBE relaxation and search for lower states of the perfect supercell, in the DFT code (128 atoms): 79 s on 32 vCPUs (AMD EPYC).", "RPBE relaxation and search for lower states, in the DFT code (129 atoms): 210 s on 32 vCPUs (AMD EPYC).", "RPBE saddle search and search for lower states, in the DFT code (129 atoms): 753 s on 32 vCPUs (AMD EPYC 9755)."]}